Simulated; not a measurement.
{"fragment": "SiHCl3", "formula": "SiHCl3", "covered_by": "dmap*, 3 in the cell, or 1.9 a nm²", "abbreviations": {"dmap": "1-dimethylamino-2-propoxide, C5H12NO"}, "face": "NiSi(111)", "about": "Part of a network of reactions for the thermal atomic layer deposition of NiSi on itself. The slab was cut from the crystal at rev-vdW-DF2's lattice (a = 5.156, b = 3.364, c = 5.600 Å), and is 8.2 Å thick, with its lowest 57% of atoms held and Ni and Si outermost. In rev-vdW-DF2 it had the lowest surface energy, by only 1 to 3%, of 39 endings of 9 low-index faces that aren't polar, each in its smallest cell, at chemical potentials midway between those of the film's equilibria with its two neighbouring solids. In rev-vdW-DF2's tests of this slab with Cl, CO and an adatom, a finer k-mesh than the energies' moved an energy of adsorption by up to 0.01 eV (0.8%), a wider cell (where the site was the same) by 0.009 eV (0.7%), and more held layers by 0.03 eV (2.3%), where the percentages are of those energies' mean size.", "method": "Plane-wave PAW DFT in our DFT code. rev-vdW-DF2 made the structures and vibrations, from starts that learned potentials proposed, and r²SCAN+rVV10, optB88-vdW and RPBE are single points on those structures. optB88-vdW is close kin to rev-vdW-DF2, so their agreement shows little. RPBE has no dispersion, so it binds large fragments too weakly, to the slab and to each other. A star marks what is adsorbed. Energies are electronic, with no zero-point energy unless they say so. PET-MAD ran with D3 dispersion. The slab is Ni56Si64, with its lowest 68 atoms held, in a cell of 1.54 nm² by 30 Å, with a dipole correction. Its k-mesh is 2×2 shifted for structures and 3×3 shifted for energies, which are extrapolated from a Gaussian smearing of 0.2 eV. Each energy had a search for lower electronic states. rev-vdW-DF2's also tested for a magnet, and the other methods have spin only where it found one. In a bond or a structure the slab's atoms are marked (s) and the layer's (l), and z is from the slab's highest atom under the layer alone. Atoms count as bonded within 1.22 times the sum of their covalent radii plus 0.1 Å, and hollows of different stacking aren't told apart. Wavenumbers are with the slab held still, so by the reduced mass the stretch of a bond to one of its atoms is too low, by up to about half where that atom is much the lighter. The layer is held still too, so the stretch of a heavy atom's bond to one of its light atoms can be several times too low. The layer's copies are spectators, and whatever the equation names is added to them. Every structure has that same count, which stay whole on the slab but are arranged anew, and its energy is taken against the layer alone, as its own search arranged it, which needn't be the lowest way. What is added can squeeze the spectators into the rest of a small cell, which can cost more than on a wide face at this coverage. Only a metal atom that is added, bare or in a complex, may bond to spectators, and not if one of its ligands is their like. Any other bond to one counts as another species, and so as another step. Whether such a layer would form, or last at a process's temperature, isn't tested here.", "the_layer_alone_in_rev-vdW-DF2": {"copies_by_their_bonds": {"N to 1 Si; O to 1 Si": 3}}, "known_errors": ["Against 9 binding energies of H, O and small molecules on Ru, Rh and Ir, derived from measurements, the mean absolute error was 0.33 eV (29% of the mean size) in rev-vdW-DF2, 0.49 (43%) in r²SCAN+rVV10, 0.33 (29%) in optB88-vdW and 0.29 (25%) in RPBE. In rev-vdW-DF2, all of them were too strong. RPBE's error is mostly that of NH₃ and two alkanes, which it binds too weakly or not at all. In rev-vdW-DF2, 7 differences between them of over 0.2 eV (0.61 on average) were 25% off, and 100% had the right sign. So rev-vdW-DF2 missed our pass mark (0.2 eV and 25%, with differences under 50% off and 85% right in sign). Trends between faces are barely tested. No measured case had a halogen, a precursor or a large ligand, or was on Mo or a compound.", "That check is of clean faces. Among spectators only two values were checked, water's binding among O on Ru and CO's barrier to burning among O on Rh (with 0.44 of a layer, against the measured 0.5), and the mean absolute error was 0.18 eV (20% of the mean size) in rev-vdW-DF2, 0.33 (37%) in r²SCAN+rVV10, 0.18 (21%) in optB88-vdW and 0.27 (30%) in RPBE. These are too few for a pass.", "A lower arrangement may exist. A fragment that is no step's reactant has seldom had such a start.", "Of 161 random states and tops on covered faces, a search twice as long from another seed found one lower by over 0.1 eV for 29 (18%), by 1.12 eV at most, and only a higher one for 25. It found one for 1 of the 2 that had none.", "In 14 random cases with no spin in the narrower cells, VASP's r²SCAN+rVV10 gave the saddles' heights over their two ends within 0.008 eV of this program's on average (1.0% of their mean size), and 0.04 eV at worst."], "search": "The learned potential PET-MAD relaxed 56 starts, and then 32 changes to the lowest. The starts brought the free molecule down onto the layer or into a hole in it, or took its poses from the clean face, so a lower form may lie behind a barrier. Another learned potential relaxed the lowest again. DFT relaxed 4 of the proposed structures.", "reaction": "SiHCl3(g) → SiHCl3*", "its_energy_eV": {"covered": {"rev-vdW-DF2": -0.39, "r²SCAN+rVV10": -0.42, "optB88-vdW": -0.54, "RPBE": 0.28, "range": "0.82 eV, 201% of their mean size (0.15 eV without RPBE)", "signs": "differ, but only by RPBE's"}, "clean": {"rev-vdW-DF2": -0.4, "r²SCAN+rVV10": -0.42, "optB88-vdW": -0.5, "RPBE": 0.21}}, "rise_from_the_clean_face_eV": {"rev-vdW-DF2": 0.01, "r²SCAN+rVV10": 0.01, "optB88-vdW": -0.05, "RPBE": 0.07, "range": "0.12 eV, of values near zero (0.06 eV without RPBE)", "signs": "differ, but only by RPBE's"}, "in_rev-vdW-DF2": {"bonded": "it lies clear of the slab", "bonded_on_the_clean_face": "no bond to the slab", "bonds_to_the_slab_Å": "none, and the nearest contact is 3.89 Å", "own_bonds_Å": {"Cl1–Si2": 2.06, "Si2–H3": 1.48, "Si2–Cl4": 2.05, "Si2–Cl5": 2.05}, "bader_charge_e": -0.01, "bader_charges_e": {"Cl1": -0.74, "Si2": 2.79, "H3": -0.59, "Cl4": -0.73, "Cl5": -0.73}, "work_function_eV": {"the_layer_alone": 2.56, "with_it": 2.84}, "wavenumbers_cm-1": "23 29 34 36 52 56 164 173 234 461 549 563 756 778 2221", "to_the_nearest_spectators_Å": ["Cl1–H(l) 2.83", "Si2–H(l) 3.03", "Si2–H(l) 3.19"], "structure_Å": "Cl1 0.00 0.00 5.89; Si2 -0.69 -1.58 4.75; H3 -0.18 -1.49 3.37; Cl4 -2.74 -1.51 4.74; Cl5 -0.04 -3.29 5.67; H(l) -0.92 1.54 3.70; H(l) -1.47 -3.90 2.99; H(l) 2.37 -0.85 4.18"}, "notes": ["Some of the clean face's values are from a cell of another width."], "run_times": ["a search for a fragment's layers with the learned potential PET-MAD (272 atoms): 9,160 s on 16 vCPUs (AMD EPYC).", "anneals by molecular dynamics, and relaxations with a learned potential, and not DFT (177 atoms): 153 s on one shared H100.", "relaxations with a learned potential, and not DFT, 2 runs (177 to 182 atoms): 1 to 2 s each on one shared H100.", "rev-vdW-DF2 relaxation of a slab in our DFT code, 8 runs (177 to 182 atoms): 172 to 1,065 s each on 16 vCPUs (AMD EPYC, Intel Xeon).", "rev-vdW-DF2 single point on a slab in our DFT code, with a search for lower electronic states, 3 runs (177 to 182 atoms): 82 to 3,024 s each on 16 vCPUs (AMD EPYC, Intel Xeon).", "a search for a fragment's poses with the learned potential PET-MAD (125 atoms): 744 s on 16 vCPUs (Intel Xeon).", "a search for a fragment's poses among spectators with the learned potential PET-MAD (182 atoms): 866 s on 16 vCPUs (AMD EPYC).", "r²SCAN+rVV10 single point on a slab in our DFT code, with a search for lower electronic states, 2 runs (177 to 182 atoms): 434 to 1,367 s each on 16 vCPUs (AMD EPYC, Intel Xeon).", "optB88-vdW single point on a slab in our DFT code, with a search for lower electronic states, 2 runs (177 to 182 atoms): 145 to 207 s each on 16 vCPUs (AMD EPYC).", "RPBE single point on a slab in our DFT code, with a search for lower electronic states, 2 runs (177 to 182 atoms): 135 to 294 s each on 16 vCPUs (AMD EPYC, Intel Xeon).", "rev-vdW-DF2 force constants of an adsorbate by finite differences in our DFT code (182 atoms): 1,604 s on 16 vCPUs (Intel Xeon)."]}